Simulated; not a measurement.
{"formula": "Ba2LuSbO6", "space_group": "Fm-3m", "property": "Seebeck coefficient against doping and temperature", "of": {"carriers": "holes"}, "method": {"name": "Boltzmann equation at a constant relaxation time, on r²SCAN's bands with spin–orbit coupling", "program": "The DFT code and BoltzTraP2 26.3.1", "known_error": "In our only tests with gaps over 1 eV in r²SCAN, on three oxides and TiCoSb, whose gaps reach 2.2 eV, it fell short of all 14 measured coefficients, typically by a third."}, "notes": ["r²SCAN puts lutetium's filled 4f level too high, which may make the holes too heavy. In our tests on 66 wide-gap oxides of Lu, their conductivity mass in r²SCAN was typically 1.5 times that on HSE06's bands, and in 20 it was over twice that.", "BoltzTraP2 interpolated the bands from 72 k-points that symmetry leaves distinct, and misses further points near the edges by about 2 meV.", "Each mass is that of one parabolic band with as many holes and the same conductivity or Seebeck coefficient.", "While one sign of carrier conducts, the coefficient depends on how the relaxation time changes with energy, and not on its length. The second set of values has scattering in proportion to the density of states, which in doped crystals missed measurements by more, nearly always falling short, and sometimes had the wrong sign.", "Doping only moves the Fermi level in the static crystal's bands, which is crude at 10²¹ per cm³. Phonon drag and polarons are left out, and whether the crystal can be so doped or so heated isn't calculated.", "The remaining notes are on the crystal's structure and ground state.", "The gap in r²SCAN is typically 20 to 30% too narrow, by our tests."], "caution": "Some of these results are doubtful; see the notes after them.", "values": {"net_doping_per_cm3": [1e+18, 1e+19, 1e+20, 1e+21], "seebeck_coefficient_microvolt_per_K": {"300 K": [797, 599, 400, 204], "600 K": [860, 662, 464, 266], "900 K": [894, 696, 497, 299]}, "seebeck_coefficient_with_scattering_by_density_of_states_microvolt_per_K": {"300 K": [756, 557, 360, 172], "600 K": [836, 638, 440, 244], "900 K": [880, 682, 484, 287]}, "conductivity_over_relaxation_time_1e18_per_ohm_m_s": {"300 K": [0.01, 0.1, 1.0, 9.9], "600 K": [0.0076, 0.076, 0.76, 7.3], "900 K": [0.006, 0.06, 0.6, 5.9]}, "fermi_level_below_the_valence_band_top_eV": {"300 K": [-0.18, -0.12, -0.06, 0.01], "600 K": [-0.42, -0.3, -0.18, -0.05], "900 K": [-0.67, -0.49, -0.31, -0.13]}, "conductivity_mass_in_electron_masses": {"300 K": [2.7, 2.7, 2.7, 2.9], "600 K": [3.7, 3.7, 3.7, 3.9], "900 K": [4.7, 4.7, 4.7, 4.8]}, "seebeck_mass_in_electron_masses": {"300 K": [10, 10, 10, 9.9], "600 K": [8.6, 8.6, 8.5, 8.3], "900 K": [7.4, 7.4, 7.4, 7.3]}, "highest_power_factor_over_relaxation_time_1e10_W_per_m_K2_s": {"300 K": 41, "600 K": 52, "900 K": 53}, "doping_at_that_power_factor_per_cm3": {"300 K": 1e+21, "600 K": 1e+21, "900 K": 1e+21}, "seebeck_coefficient_at_that_power_factor_microvolt_per_K": {"300 K": 204, "600 K": 266, "900 K": 299}, "gap_of_these_bands_eV": 4.34}, "structure": {"cell": {"a": 8.365}, "sites": [["Ba", "8c", 0.25, 0.25, 0.25], ["Lu", "4a", 0, 0, 0], ["Sb", "4b", 0.5, 0.5, 0.5], ["O", "24e", 0.2617, 0, 0]], "relaxed_in": "r²SCAN", "starting_structure": "a calculated one from the Materials Project"}, "ground_state": {"method": "r²SCAN", "program": "dft", "energy_above_hull_meV_per_atom": 0, "magnetic_order": "none"}, "notes_on_the_results": {"notes": ["The bands have a gap of 4.34 eV, against a gap of 4.40 eV without spin–orbit coupling.", "Within 0.3 eV of their top, the valence bands have maxima at L (4 valleys), at L (4 valleys, 0.06 eV lower), at Γ (one valley, shared by 2 bands, 0.06 eV lower), at Γ (one valley, 0.10 eV lower) and further off at other points. Valleys with a barrier of under 15 meV between them count as one.", "The highest power factor is sought among the dopings of 10¹⁷ to 10²¹ per cm³ that give the coefficient the carriers' own sign, and leave the Fermi level within 0.5 eV of the gap. At 300, 600 and 900 K it is still rising at one of those limits.", "The remaining notes are on the crystal's structure and ground state.", "Learned potentials relaxed some other structures of this formula and put them higher, and DFT didn't calculate them, so one may still be lower."]}, "run_times": {"this_property": ["r²SCAN+SOC single point with band energies, 2 runs (10 atoms, 4×4×4 k-mesh): 6 s (bands at 20 k-points) and 16 s (bands at 78 k-points) on 16 vCPUs (AMD EPYC).", "r²SCAN+SOC single point with band energies (10 atoms, 4×4×4 k-mesh, bands at 10 k-points): 13 s on 4 vCPUs (AMD EPYC).", "BoltzTraP2, band interpolation and Boltzmann transport (10 atoms, 14 bands, 72 irreducible k-points): 8 s on 4 vCPUs (Intel Xeon).", "BoltzTraP2, band interpolation and search for valleys (10 atoms, 14 bands, 72 irreducible k-points): 3 s on 4 vCPUs (Intel Xeon).", "Together these used 7.5 vCPU-minutes."]}}